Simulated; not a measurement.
{"formula": "AgSe4", "space_group": "P2_1/c", "property": "electric field gradients and quadrupole couplings", "method": {"name": "r²SCAN+rVV10", "program": "dft", "known_error": "In our tests on 74 crystals, 83 quadrupole couplings of various elements lay typically 10% from the measured ones, and within 25% four times in five, though small ones can be far off."}, "notes": ["The gradients are for atoms at rest. Vzz is the tensor's principal value of largest size. A site's number counts its element's sites in the structure's order."], "caution": "Some of these results are doubtful; see the notes after them.", "values": {"sites": {"Ag": {"Vzz_1e21_V_per_m2": 7.11, "asymmetry": 0.32, "Vzz_axis": "at 89° to its shortest bond (to Se)"}, "Se1": {"Vzz_1e21_V_per_m2": 32.3, "asymmetry": 0.54}, "Se2": {"Vzz_1e21_V_per_m2": 29.4, "asymmetry": 0.26}}}, "structure": {"cell": {"a": 5.466, "b": 6.273, "c": 7.883, "beta": 113.75}, "sites": [["Ag", "2a", 0, 0, 0], ["Se", "4e", 0.2798, 0.1455, 0.5972], ["Se", "4e", 0.2838, 0.7069, 0.8123]], "relaxed_in": "r²SCAN+rVV10", "starting_structure": "a calculated one from the Alexandria database"}, "ground_state": {"method": "r²SCAN+rVV10", "program": "dft", "energy_above_hull_meV_per_atom": 93, "magnetic_order": "none"}, "notes_on_the_results": {"notes": ["By Löwdin's projections, Ag's d orbitals hold 9.77 electrons, and dxy + dx²−y² − (dxz + dyz)/2 − dz² is −0.11, with z along the axis of Vzz. These counts move charge from anions to cations, so they compare only between sites with like neighbours, and to about 0.03 electron. A positive imbalance makes Vzz more positive, but uneven p orbitals, which aren't counted, often outweigh it.", "At Se1 and Se2, a coarser mesh of k-points may change the gradient by up to a quarter, or by 0.04 × 10²¹ V/m² where it is small."]}, "run_times": {"this_property": ["r²SCAN+rVV10 single point with electric field gradients, 2 runs (10 atoms): 33 s (756 k-points) and 52 s (1,584 k-points) on 16 vCPUs (Intel Xeon).", "r²SCAN+rVV10 single point (10 atoms, 350 k-points): 11 s on 16 vCPUs (AMD EPYC).", "Together these used 26 vCPU-minutes."]}}